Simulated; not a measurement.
{"material": "Pm-3m ScRh₃(100) on I4/mmm Y₂BiO₂(001)", "family": "joints between two conductors", "design": {"substrate": "Y2BiO2", "film": "ScRh3", "fit": 1}, "method": "One abrupt interface between two stoichiometric slabs in vacuum, at 0 K, with the film strained to the substrate. Indices are on the axes of each space group's standard setting. Each crystal was relaxed beforehand in r²SCAN+rVV10 in VASP. The learned potential PET-MAD ranked its faces and endings, and with D3 chose the arrangement, and but for magnetic metals and some other magnets set the film's thinning and inner displacements and each slab's far face, which DFT holds as they are. r²SCAN+rVV10 in our DFT code (PAW, 480 eV, dipole correction) relaxed up to 6 Å on each side of the interface, and the same atoms of each slab alone, for up to three pairs of endings. The values are those of the pair with the highest work of separation less the cost of its two cuts, which is the potential's less what the bare slabs gain in DFT.", "check_against_measurements": {"summary": "The works were compared with published values for 30 pairs. The 6 pairs of solid elements, whose values rest on estimated surface energies, were 0.27 J/m² off (root mean square), but the 24 of a metal on a carbide, nitride or boride, mostly measured as liquid drops and then raised by 28% (the median by which the solid metals' calculated surface energies exceed their liquids' measured surface tensions), were 1.3 J/m² too high on average, and their differences hardly beat predicting none (1.15 against 1.26 J/m²). The work functions of 41 faces, nearly all of elements, were 0.31 eV off, and 0.11 eV too low on average. Works between other compounds, and the distance, are unchecked. About a fifth of the library was added after this comparison: most of its magnets, ordered alloys and semimetals, every crystal of over 24 atoms, and those with Pr, Nd or a noble gas.", "properties": {"work of separation": {"bar": "missed, with an error in a change of 1.18 J/m², against a bar of 0.45 and 1.44 for predicting no change", "least_change_taken_as_resolved": "1.45 J/m²"}, "contact potential": {"bar": "missed, with an error in a change of 0.41 eV, against a bar of 0.30 and 0.82 for predicting no change", "least_change_taken_as_resolved": "0.45 eV"}}}, "warnings": ["Nothing tests how far the two crystals would react in time, or whether this interface could be grown. Other faces, endings or oxygen contents can give very different values."], "substrate": {"formula": "Y2BiO2", "space_group": "I4/mmm", "lattice_lengths_A": [3.855, 3.855, 13.401], "face": "(001)", "cells_in_the_ending": 1, "outer_planes_before_relaxing": "Bi, Y at 2.2 Å", "on_the_relaxed_bare_face": "each element's outermost atom lies at a depth of 0.0 Å for Bi, 2.5 Å for Y and 3.6 Å for O", "bare_work_function_eV": 5.27}, "film": {"formula": "ScRh3", "space_group": "Pm-3m", "lattice_lengths_A": [3.891, 3.891, 3.891], "face": "(100)", "cells_in_the_ending": 1, "outer_planes_before_relaxing": "Rh₂, ScRh at 1.9 Å", "on_the_relaxed_bare_face": "each element's outermost atom lies at a depth of 0.0 Å for Rh and 1.9 Å for Sc", "note": "The lattice lengths are the unstrained crystal's, and the bare levels the strained film's.", "bare_work_function_eV": 4.93}, "fit": "1 cell of ScRh₃(100) on 1 of Y₂BiO₂(001), with [001] along [010], in 14.9 Å² and 22 atoms; the film is strained by −0.9% and −0.9% in the plane and +1.1% along its normal", "values": {"work_of_separation_J_per_m2": 3.6, "shortest_distance_across_A": 2.72, "contact_potential_eV": -0.34}, "standard_errors": {"contact_potential_eV": 0.61, "shortest_distance_across_A": 0.17}, "definitions": {"work_of_separation_J_per_m2": "The energy to part the interface into two relaxed slabs, with the film still strained.", "shortest_distance_across_A": "The shortest distance between an atom of the substrate and one of the film.", "contact_potential_eV": "The film's work function less the substrate's, on the bare faces that join.", "standard_errors": "Rough allowances for tied endings, a field in a slab, charge in r²SCAN's bands or a semimetal's gap on the k-mesh. They aren't statistical, and leave out the method's own error."}, "search": ["the learned potential PET-MAD, with D3's dispersion, relaxed 32 placings of 4 pairs of endings, and has a work of separation of 3.40 J/m² for this one", "Y₂BiO₂ ends, before relaxing and in one cell of its face, in Bi, Y at 2.2 Å", "ScRh₃ ends, before relaxing and in one cell of its face, in Rh₂, ScRh at 1.9 Å"], "other_endings": ["in the same DFT with Y₂BiO₂ ending in Y, O₂ at 1.1 Å, Y at 2.2 Å, which ranks 0.02 J/m² behind: contact potential +0.88 eV and work of separation 3.60 J/m², with a bare work function of 4.05 eV for Y₂BiO₂ and Rh–Y nearest across (its joined cell's furthest atom, of Rh, moved 0.07 Å)", "in the same DFT with ScRh₃ ending in ScRh, Rh₂ at 1.9 Å, which ranks 0.36 J/m² behind: contact potential −0.83 eV and work of separation 3.22 J/m², with a bare work function of 4.44 eV for ScRh₃ and Rh–Bi nearest across (its joined cell's furthest atom, of Bi, moved 0.19 Å)", "another pair of endings ties with the first, in this ranking or in the potential's alone, so its values could have come first"], "bonding": "shortest distance across 2.72 Å (Rh–Bi, the film's atom first); contacts within 1.17 times their covalent radii and 0.7 Å of both atoms' shortest: Rh–Bi 26.9 per nm² at 2.72 Å", "structure": {"cell_A": [[3.855, 0.0, 0.0], [0.0, 3.855, 0.0], [0.0, 0.0, 35.84]], "symbols": "Y O O Y Bi Y O O Y Bi Sc Rh Rh Rh Sc Rh Rh Rh Sc Rh Rh Rh", "substrate_atoms": 10, "positions_from_the_learned_potential_A": [[1.92, 1.93, 6.74], [1.93, 0.0, 7.71], [3.85, 1.93, 7.7], [3.85, 0.0, 8.93], [1.93, 1.93, 10.99], [3.85, 0.01, 13.14], [3.85, 1.94, 14.27], [1.93, 0.01, 14.27], [1.93, 1.94, 15.35], [0.01, 0.01, 17.46], [1.94, 1.94, 29.1], [0.02, 0.01, 29.08], [0.01, 1.94, 27.17], [1.94, 0.01, 27.17], [1.94, 1.94, 25.21], [0.01, 0.01, 25.22], [0.01, 1.94, 23.26], [1.94, 0.01, 23.26], [1.94, 1.94, 21.27], [0.01, 0.01, 21.3], [0.01, 1.94, 19.36], [1.94, 0.01, 19.36]], "relaxed_positions_A": [[1.92, 1.93, 6.74], [1.93, 0.0, 7.71], [3.85, 1.93, 7.7], [3.85, 0.0, 8.93], [1.93, 1.93, 10.99], [3.86, 0.0, 13.1], [3.86, 1.93, 14.24], [1.93, 0.01, 14.24], [1.93, 1.93, 15.31], [0.01, 0.01, 17.49], [1.94, 1.94, 29.15], [0.01, 0.01, 29.13], [0.01, 1.94, 27.22], [1.94, 0.01, 27.22], [1.93, 1.94, 25.25], [0.01, 0.01, 25.27], [0.01, 1.94, 23.3], [1.94, 0.01, 23.3], [1.94, 1.94, 21.29], [0.01, 0.01, 21.37], [0.01, 1.94, 19.41], [1.93, 0.01, 19.41]], "largest_force_eV_per_A": 0.015}, "run_times": ["structure search with the learned potential PET-MAD and D3 (22 atoms): 101 s on 16 vCPUs (AMD EPYC).", "r²SCAN+rVV10 relaxation of a slab in our DFT code, 5 runs (10 to 22 atoms): 20 to 36 s each on 16 vCPUs (AMD EPYC, Intel Xeon).", "r²SCAN+rVV10 single point of a slab in our DFT code, 5 runs (10 to 22 atoms): 7 to 40 s each on 16 vCPUs (AMD EPYC, Intel Xeon).", "r²SCAN+rVV10 relaxation of a slab in our DFT code, 2 runs (22 atoms): 268 to 299 s each on 16 vCPUs (Intel Xeon).", "r²SCAN+rVV10 single point of a slab in our DFT code, 2 runs (22 atoms): 98 to 110 s each on 16 vCPUs (Intel Xeon)."]}